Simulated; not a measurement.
{"formula": "Nb2MnNi3", "space_group": "P6_3/mmc", "property": "relaxed structure and formation energy", "method": {"name": "r²SCAN", "program": "dft", "known_error": "On magnetic metals in our tests, it missed measured formation enthalpies by 0.08 eV per atom and volumes by 2% on average. Its competing phases and elements may have used any of our builds. Put on one zero, their energies agreed within 0.13 meV per atom in nine of ten, but about one magnetic run in fifty ended in another state."}, "notes": ["A learned potential took the relaxation's first steps, and DFT finished it. No distortion of lower symmetry was looked for, except any that an order of spins or orbitals brings, so the crystal may be unstable against one.", "The hull is built from a list of measured and predicted phases of these elements, in the same method. Most of those were relaxed by a learned potential and then loosely by DFT, which in a few left the potential's cell as it was.", "In our tests the cohesive energies of 22 transition metals missed by 0.4 eV per atom on average, and a compound carries its elements' errors in proportion.", "The states at the Fermi level are averaged over about 0.1 eV.", "The formation energy is relative to bcc Nb, antiferromagnetic δ-Mn (lower in r²SCAN than its usual form) and ferromagnetic fcc Ni.", "Our list of phases has no other structure of this formula, so none was compared.", "r²SCAN can give a metal moments that are too large, or that the real one lacks, and can choose the wrong order."], "values": {"formation_energy_eV_per_atom": -0.191, "energy_above_hull_meV_per_atom": 53, "cohesive_energy_eV_per_atom": 5.2, "band_gap_eV": 0.0, "states_at_fermi_level_per_eV_per_atom": 0.95, "unenhanced_sommerfeld_coefficient_mJ_per_K2_per_mol_of_atoms": 2.23, "density_g_per_cm3": 8.72, "volume_Å3_per_atom": 13.22, "magnetic_order": "ferromagnetic", "kind_of_order_is_decided_in_this_method": true, "net_moment_μB_per_formula_unit": 2.56, "dimensions_of_bonding": 3, "is_polar": false, "nearest_neighbours_Å": {"Ni–Ni": 2.36, "Mn–Ni": 2.42, "Nb–Ni": 2.8}, "neighbours": {"Nb": "9 Ni (3 at 2.80 and 6 at 2.83 Å), 3 Mn at 2.85 Å and 4 Nb (1 at 2.89 and 3 at 2.97 Å)", "Mn": "6 Ni at 2.42 Å and 6 Nb at 2.85 Å [icosahedron]", "Ni": "4 Ni (2 at 2.36 and 2 at 2.49 Å), 2 Mn at 2.42 Å and 6 Nb (2 at 2.80 and 4 at 2.83 Å) [icosahedron]"}, "shortest_distances_of_other_pairs_Å": {"Mn–Mn": 3.89}, "lowest_mixture_of_other_formulas": [{"formula": "Nb7Ni6", "space_group": "R-3m", "share_of_atoms": 0.578, "formation_energy_eV_per_atom": -0.21, "structure_is_from": "the Materials Project"}, {"formula": "MnNi", "space_group": "Pm-3m", "share_of_atoms": 0.333, "formation_energy_eV_per_atom": -0.292, "structure_is_from": "the Materials Project"}, {"formula": "NbNi3", "space_group": "Pmmn", "share_of_atoms": 0.089, "formation_energy_eV_per_atom": -0.281, "structure_is_from": "the Materials Project"}], "energy_above_that_mixture_meV_per_atom": 53}, "structure": {"cell": {"a": 4.855, "c": 7.775}, "sites": [["Nb", "4f", "1/3", "2/3", 0.0639], ["Mn", "2a", 0, 0, 0], ["Ni", "6h", 0.8288, 0.6576, 0.25]], "relaxed_in": "r²SCAN", "before_relaxation": {"source": "a calculated one from the Alexandria database", "space_group": "P6_3/mmc", "cell": {"a": 4.834, "c": 7.879}, "sites": [["Nb", "4f", "1/3", "2/3", 0.064], ["Mn", "2a", 0, 0, 0], ["Ni", "6h", 0.8316, 0.6632, 0.25]]}}, "run_times": {"relaxation_and_ground_state": ["The learned potential PET-OMat, first guess at the structure, which DFT may not use (12 atoms): 9 s on 4 vCPUs (AMD EPYC).", "r²SCAN single point, 2 runs (12 atoms, spin-polarised): 46 s (320 k-points, light settings) and 2.2 min (75 k-points) on 4 vCPUs (Intel Xeon).", "r²SCAN relaxation, 3 runs (spin-polarised): from 15 s (12 atoms, 320 k-points, 7 steps) to 66 s (48 atoms, 64 k-points, 4 steps) on 16 vCPUs (AMD EPYC), summing to 1.9 min.", "r²SCAN single point, 4 runs (12 atoms, spin-polarised, light settings): from 16 s (320 k-points) to 22 s (8×8×8 k-mesh) on 4 vCPUs (Intel Xeon), summing to 77 s.", "r²SCAN single point, 9 runs (spin-polarised): from 13 s (12 atoms, 700 k-points) to 2.9 min (48 atoms, 252 k-points) on 16 vCPUs, summing to 9.6 min.", "r²SCAN single point with band energies (12 atoms, 1,008 k-points, bands at 138 k-points, spin-polarised): 16 s on 16 vCPUs (AMD EPYC).", "Together these used 3.4 vCPU-hours."]}}